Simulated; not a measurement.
{"formula": "La2TiIr3P4", "space_group": "P-4m2", "property": "optical response and colour of a metal", "method": {"name": "r²SCAN", "program": "dft", "known_error": "In our tests on 21 metals, its reflectance near 633 nm missed the measured one by 4 percentage points in the median, but by 19 to 28 in copper, TiN and AuAl₂, and in an earlier test by 38 in VN."}, "notes": ["The spectrum is that of independent particles, without local fields or spin–orbit coupling. The free electrons' damping isn't calculated, but taken as 0.1 eV. The transitions between bands are smeared by 0.1 eV, and their lifetimes, which would smooth peaks and dips, are left out.", "A reflectance is a flat surface's at normal incidence, and the colour is that of its mirror reflection in daylight. They and ε are means over polarisations. The film is free-standing and has that mean ε, and the sunlight is AM1.5G. The sphere is far smaller than the wavelength, and a value for a range is a mean over photon energy. The dip is the lowest clear local minimum from 390 to 750 nm, and its place is only rough.", "r²SCAN misplaces the f levels of La, so the transitions from or to them are unreliable.", "The lowest plasmon is taken as the first energy at which ε₁ rises through zero with an ε₂ under 2, or under 5 if that zero is sharp. The strongest peak of energy loss can lie far higher. Over 8 eV ε₁ often grazes zero, so the plasmon can be many eV wide, and another zero could have counted. Its energy hasn't been tested against measurement."], "structure": {"cell": {"a": 4.23, "c": 9.807}, "sites": [["La", "2g", 0, 0.5, 0.2658], ["Ti", "1a", 0, 0, 0], ["Ir", "1b", 0.5, 0.5, 0], ["Ir", "2g", 0, 0.5, 0.6067], ["P", "1c", 0.5, 0.5, 0.5], ["P", "1d", 0, 0, 0.5], ["P", "2g", 0, 0.5, 0.8623]], "relaxed_in": "r²SCAN", "starting_structure": "a calculated one from the Alexandria database"}, "values": {"unscreened_plasma_energy_of_free_electrons_eV": 2.93, "least_unscreened_plasma_energy_over_polarisations_eV": 0.65, "polarisation_of_plasmon_and_onset": "across c", "lowest_plasmon_eV": 16.98, "interband_onset_eV": null, "reflectance_percent": {"450 nm": 43, "550 nm": 45, "633 nm": 40, "650 nm": 40}, "permittivity_at_633_nm": {"ε1": 7.3, "ε2": 13}, "dip_in_reflectance": {"wavelength_nm": 630, "reflectance_percent": 40}, "interband_ε2": {"0.5 eV": 42, "0.75 eV": 43, "1 eV": 28, "1.25 eV": 17, "1.5 eV": 17, "2 eV": 13, "3 eV": 12, "5 eV": 11}, "colour_CIELAB": {"L*": 72, "a*": -2, "b*": 1, "C*": 2}, "sunlight_absorbed_by_an_opaque_piece_percent": 51, "daylight_through_a_10_nm_film_percent": 30, "width_of_hyperbolic_range_eV": 0.0, "absorption_of_a_small_sphere_in_water_um2_per_um3": {"400 to 700 nm": 13, "700 to 1350 nm": 7.0}, "mean_interband_ε2_from_800_to_2500_nm": 29}, "ground_state": {"method": "r²SCAN", "program": "dft", "energy_above_hull_meV_per_atom": 68, "magnetic_order": "none"}, "notes_on_the_results": {"notes": ["The free electrons' plasma energy is 2.93 eV (3.6 across c and 0.6 along c). The plasmon is given for light polarised across c, where the crystal conducts best. That polarisation's ε₁ first rises through zero at 1.41 eV, but with an ε₂ of 15 that is too damped to count as a plasmon. The lowest zero that is sharp, or has little loss, is the plasmon at 16.98 eV.", "For light polarised across c, the ε₂ of the transitions between bands is already over 1 at 0.3 eV, the lowest energy that is looked at, so no onset is given. A clear window, in which it stays under 1 just above the plasmon, is looked for only where the plasmon lies under 5 eV.", "At 633 nm, depending on the polarisation, it reflects 38% across c and 45% along c, a contrast of 8 points by the unrounded values.", "The absorption of a small sphere of it in water has no strong, clear peak between 0.5 and 5 eV, but rises to 39 μm² per μm³ by 5 eV. The sphere's plasmon needs ε₁ near −3.5 and a small ε₂.", "From 0.3 eV, the lowest energy that is looked at, to 1.40 eV, ε₁ is negative for one polarisation and positive for another, and that is the widest of several such stretches. But to count as hyperbolic it has to be larger in size than ε₂ in both, and no such range is 0.05 eV wide. Within that stretch it comes nearest at 0.30 eV, where ε is −76 + 102i across c and 47 + 33i along c."]}, "run_times": {"this_property": ["r²SCAN single point with independent-particle optics (10 atoms, 384 k-points, 192-point k-mesh for the optics, 150 bands, k·p interpolation between the k-points): 99 s on 4 vCPUs (AMD EPYC)."]}}